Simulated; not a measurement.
{"formula": "BaW2TeO9", "space_group": "P2_1", "property": "point defect", "of": {"defect": "interstitial H"}, "method": {"name": "r²SCAN supercell at one k-point, searched from several starting structures in PBEsol, corrected for its size, and set against HSE06's band edges", "program": "VASP 6.6.1, with our DFT code for the band edges and the permittivity, and pydefect 0.10.1 for the correction"}, "notes": ["Charges from +1 to −1 were calculated, in a supercell of 104 atoms whose images lie 11.6 Å apart. There, at one mean-value k-point, away from Γ, VASP relaxed eleven defect structures with PBEsol, and then, with r²SCAN, the best at each charge that the defect held. A relaxation stops, often at its first step in the second functional, once it is predicted to gain under 4 meV more in the first or 8 meV in the second, and that gain is counted. One that runs out of steps may have up to 50 meV left. The size correction (after Kumagai and Oba) uses a static permittivity of 13 to 23 by axis.", "Only its likeliest places were calculated, so a lower one may have been missed. Only the nearest neighbours are listed, so longer bonds may be left out. In such a compound of W, HSE06's gap may be too wide as well as too narrow, and the levels' depths err with it. The edges' error also passes into the formation energies of charged states, and of those with a shallow or localised carrier.", "The remaining notes are on the crystal's structure and ground state.", "A real form can lie above another if it is made at high pressure or temperature. DFT can also misrank two forms, as r²SCAN puts rutile above anatase, and hcp Co above bcc.", "In a wide-gap oxide of Ti, V, Nb, Ta, Mo or W, the gap in r²SCAN is typically 0 to 15% below the measured edge of absorption, by our tests."], "caution": "The crystal's structure or ground state is in some doubt; see the notes after the results.", "structure": {"cell": {"a": 5.518, "b": 7.471, "c": 8.914, "beta": 90.38}, "sites": [["Ba", "2a", 0.2339, 0, 0.4372], ["W", "2a", 0.2797, 0.5201, 0.2638], ["W", "2a", 0.2777, 0.6985, 0.8243], ["Te", "2a", 0.1231, 0.2588, 0.9134], ["O", "2a", 0.0117, 0.144, 0.7037], ["O", "2a", 0.0399, 0.4813, 0.8289], ["O", "2a", 0.0494, 0.3413, 0.1254], ["O", "2a", 0.2074, 0.6779, 0.0564], ["O", "2a", 0.2123, 0.7195, 0.6314], ["O", "2a", 0.2692, 0.3719, 0.416], ["O", "2a", 0.4668, 0.9047, 0.8562], ["O", "2a", 0.4826, 0.0463, 0.1712], ["O", "2a", 0.478, 0.6844, 0.3334]], "relaxed_in": "r²SCAN", "starting_structure": "a measured one from the Crystallography Open Database"}, "values": {"host_band_gap_eV": 4.61, "stable_charges": [1, 0, -1], "transition_levels": [{"charges": "+1/0", "above_valence_band_eV": 3.4, "below_conduction_band_eV": 1.21}, {"charges": "0/-1", "above_valence_band_eV": 3.72, "below_conduction_band_eV": 0.89}], "formation_energy_with_fermi_level_at_valence_band_top_eV": {"+1": -1.9, "0": 1.5, "-1": 5.22}, "formation_energy_with_fermi_level_in_mid_gap_eV": 0.4, "growth_for_these_energies": {"favours_the_defect": "most", "chemical_potentials_from_elements_at_0_K_eV": {"H": -0.77}, "in_equilibrium_with": ["elemental Te", "solid TeO₂ from the Materials Project", "solid H₂O from the Materials Project"]}, "unpaired_electrons": {"+1": 0, "0": 1, "-1": 0}, "capture_of_a_carrier": {"charge_before": 0, "captures": "hole", "zero_phonon_line_eV": 3.4, "relaxation_energy_eV": 1.33, "mean_phonon_energy_meV": 47, "huang_rhys_factor": 28.2, "classical_barrier_to_nonradiative_capture_eV": 0.8, "emission_peak_if_radiative_eV": 2.07, "emission_width_at_300_K_eV": 0.69}}, "ground_state": {"method": "r²SCAN", "program": "our DFT code", "energy_above_hull_meV_per_atom": 8, "magnetic_order": "none"}, "notes_on_the_results": {"notes": ["Aligned by the mean electrostatic potential, HSE06's valence-band top lies 0.60 eV below r²SCAN's, and its conduction-band bottom 0.42 eV above r²SCAN's, whose gap is 3.59 eV with the supercell's settings. These values leave out spin–orbit coupling, which narrows the ground state's gap by 0.08 eV. Unless it is said below, a deep level stays put while those edges move, so its depth changes by that edge's shift.", "At a charge of +1, it has 1 O at 0.99 Å. At a charge of 0, with one unpaired electron and 63% of the atoms' spin on one Te, it has 1 O at 0.99 Å. At a charge of −1, it has 1 O at 0.98 Å.", "From H₂ gas at 1000 K and 1 bar, whatever else that would form, H⁺ costs −1.97 eV with the Fermi level at the valence-band top.", "At a charge of 0 the defect can capture a hole from the valence-band top, which frees 3.40 eV. The atoms then move, by 5.4 amu^½ Å in mass-weighted distance, and give 1.33 eV to phonons, so the emission peaks at 2.07 eV. Of that relaxation, 0.29 eV is the correction for the cell's size, mostly for the ions' polarisation beyond it. The motion and its forces are only those within the cell. By the forces that set off that motion, the phonons' mean energy is 47 meV, and so the Huang–Rhys factor is 28. That makes the band 0.59 eV wide at half its height in the cold, and 0.69 eV at 300 K. The two states' parabolas cross 0.80 eV up, which is the classical barrier to capture without light. Any error in HSE06's gap passes into these energies. Stiff modes rule the phonons' mean energy, so the Huang–Rhys factor is a lower bound. The hole is taken from its band's edge, though by this method it first traps itself in this crystal, by 0.71 eV, which would lower the zero-phonon line by as much. In our tests in GaN, this method's emission peaks were 0.15 to 0.9 eV too low.", "In r²SCAN the lowest state at a charge of −1 came from the proton's own structure, and lies 0.64 eV below the best from the other starting structures. From +1 to that state the H stays bonded to O, and one Te–O bond lengthens from 2.09 to 2.88 Å.", "H is bonded at −1 as it is at +1, so it isn't a hydride there, and the two electrons are on the host.", "H₂ and O₂ are taken as no richer than at 1000 K and 1 bar, and all else is at 0 K. Steam and hydrogen's other gaseous compounds are counted only as solids at 0 K, so in a crystal that hydrogen reduces easily the true formation energy is higher. With the Fermi level less than 1.90 eV above the valence-band top its energy is below zero, so it would form until it had pushed the Fermi level back.", "The remaining notes are on the crystal's structure and ground state.", "The crystal lies 8 meV per atom above another structure of this formula, in space group Pnma."], "on_the_method": {"known_error": "This sort of defect wasn't checked systematically, but donors' levels deeper than 0.1 eV were 0.4 eV from measured ones on average, and anion vacancies' 0.6 eV; formation energies were 0.5 eV off for Schottky and Frenkel pairs, nearly all in halides, and a like calculation of neutral oxygen vacancies was 0.8 eV off."}}, "run_times": {"this_property": ["Our DFT code, HSE06 single point with band energies (26 atoms, 16 k-points, bands at 5 k-points): 3.2 min on 16 vCPUs (AMD EPYC).", "Our DFT code, r²SCAN single point with band energies (26 atoms, 48 k-points, bands at 4 k-points): 15 s on 16 vCPUs (AMD EPYC).", "Our DFT code, r²SCAN DFPT Γ-point phonons, permittivity and Born charges with their ground state (26 atoms, 24 k-points, further k-points of its own for the field's response): 88 s on 16 vCPUs (AMD EPYC).", "pydefect, finite-size charge corrections, 14 runs: 2 to 3 s each on 4 vCPUs, summing to 35 s.", "Its runs, timed or not, include those on the perfect crystal, and any on an element, but not those behind its hull of competing phases."]}}